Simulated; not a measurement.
{"formula": "Cs2LaNpSe4", "space_group": "P-3m1", "property": "magnetic ground state among collinear orders", "method": {"name": "r²SCAN+rVV10", "program": "dft", "known_error": "On compounds of Ce, Yb and the actinides in our tests, it told rightly whether a magnet has a net moment or is an antiferromagnet in 29 of 41, and gave moments to 30 of 43 that have no magnetic order."}, "notes": ["The moments are spins alone, and a site's is that within a sphere whose radius is about 0.4 of its atom's shortest bond.", "A label such as Se1 counts that element's sites, in the structure's order.", "The values with spin–orbit coupling rest on a further run, with no atom moved and the spins started along c. All the others leave it out. A small change in an actinide's spin doesn't show that the coupling matters little.", "A partly filled 5f shell has several states in r²SCAN, and a calculation can end in one that is up to 0.1 eV per atom above the lowest, with another gap and another ranking of the magnetic orders.", "The moments on neptunium are the spins alone, without the orbital moment, which opposes the spin and is usually as large or larger. The real moments on neptunium, and their order, may be quite different, or they may vanish.", "r²SCAN puts the filled 5f levels of neptunium too high and the empty ones too low, so the real gap may be much wider than r²SCAN's.", "With spin–orbit coupling a gap in r²SCAN+rVV10 is usually too narrow, so it needn't be nearer the real one than the gap without."], "caution": "Some of these results are doubtful; see the notes after them.", "values": {"magnetic_order": "ferromagnetic", "kind_of_order_is_decided_in_this_method": false, "net_moment_μB_per_formula_unit": 4.0, "magnetisation_T": 0.17, "site_moments_μB": {"Np": 3.76, "Se1": -0.04}, "with_spin_orbit": {"sizes_of_spin_moments_μB": {"Np": 3.62}, "net_spin_moment_μB_per_formula_unit": 3.88}, "without_it_on_the_same_k_points": {"sizes_of_spin_moments_μB": {"Np": 3.76}, "net_spin_moment_μB_per_formula_unit": 4.0}, "list_of_orders": [{"order": "spins opposed in none of the Np–Np pairs at 4.40 Å and all at 16.60 Å", "energy_meV_per_magnetic_atom": 0.0}, {"order": "spins opposed in none of the Np–Np pairs at 4.40 Å and half at 16.60 Å", "energy_meV_per_magnetic_atom": 0.0}, {"order": "parallel spins", "energy_meV_per_magnetic_atom": 0}, {"order": "spins opposed in 1/3 of the Np–Np pairs at 4.40 Å and none at 16.60 Å", "energy_meV_per_magnetic_atom": 1.8}]}, "structure": {"cell": {"a": 4.4, "c": 16.599}, "sites": [["Cs", "2d", "1/3", "2/3", 0.2524], ["La", "1a", 0, 0, 0], ["Np", "1b", 0, 0, 0.5], ["Se", "2d", "1/3", "2/3", 0.5934], ["Se", "2d", "1/3", "2/3", 0.9015]], "relaxed_in": "r²SCAN+rVV10", "starting_structure": "a calculated one from the Open Quantum Materials Database"}, "ground_state": {"method": "r²SCAN+rVV10", "program": "dft", "energy_above_hull_meV_per_atom": 1}, "notes_on_the_results": {"notes": ["By their coarse meshes of k-points, the list's energies can be several meV off.", "The magnetic order is undecided, since the lowest states are too close to rank with confidence. One of them has opposed spins and no net moment, and the values are for another.", "This is the lowest state found from six collinear starts. The list's distances and energies, per Np, are from rougher runs with fewer k-points, on the structure relaxed from parallel spins. With the full k-points, and relaxed only where that promised a gain, the best other state lies within 0.1 meV per Np of it. In the rougher runs, an opposed order at +1.8 meV per Np has a gap in r²SCAN+rVV10 that is 0.22 eV wider than parallel spins'. The list leaves out further states, from +6.3 up."]}}